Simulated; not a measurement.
{"formula": "LiUN2", "space_group": "I4_1/amd", "property": "lattice thermal conductivity", "of": {"temperature_K": 300}, "method": {"name": "the phonons' Boltzmann equation with three-phonon, four-phonon and isotope scattering but none by spins, and wave-like tunnelling between branches, on forces from r²SCAN", "program": "The DFT code, phono3py 4.13 and FourPhonon 1.3, with our own scripts for the force constants", "known_error": "In our test of r²SCAN near 300 K on 44 crystals that are bonded in three dimensions, it lay typically 13% above single crystals' measured values and 50% above polycrystals', and one in ten was off by a factor of 2. None of those was a metal or a magnet, or held hydrogen."}, "notes": ["The conductivity is a mean over directions, for the perfect lattice as it is at 0 K, whether or not that survives to this temperature.", "The force constants were fitted to the forces in 82 randomly displaced supercells, with Born charges found by perturbation theory with PBEsol+U, on the crystal as relaxed in that, with a U of 4 eV on uranium.", "The forces are those of the antiferromagnetic state that was calculated, at 0 K. Heat that the spins carry is left out, and so is their scattering of phonons. That scattering would lower the lattice's part, above all where the spins are disordered. In our test at 300 K, MnF₂, MnO and MnTe, and NiO and Fe₂O₃ with a U, came out at 0.7 to 1.4 times their measured conductivities, but Cr₂O₃ at 3.4 times.", "The strongest bonds set the cubic forces' share, which says little of a loosely held atom.", "The carriers' medians are weighted by the heat that each mode carries, and that of the free path needn't be the product of the other two. These medians follow whichever modes still carry the heat, so more scattering can raise them.", "Branches are counted from the lowest at each wavevector.", "The phonons' mesh has 1,210 wavevectors, and a listed mode's share of the heat is that of all its equivalent wavevectors together. The modes nearest Γ also stand for the longer waves that the mesh misses, so their shares, and those of the lowest frequencies, depend on the mesh.", "Tunnelling between branches is in the conductivity, and is left out of the shares of the heat and of the medians.", "The crystal is taken as perfectly ordered, and any mixing of its elements on one kind of site, as in a solid solution, would usually lower the conductivity, and greatly if their masses differ widely.", "The heat capacity and the diffusivity too are the vibrations' alone.", "Wavevectors q are in the reciprocal axes of the conventional cell.", "The vibrations are calculated without spin–orbit coupling, which can shift them with such heavy atoms.", "The remaining notes are on the crystal's structure and ground state.", "A partly filled 5f shell has several states in r²SCAN, and a calculation can end in one that is up to 0.1 eV per atom above the lowest, with another gap and another ranking of the magnetic orders. In our tests against measurement, r²SCAN bound U₂N₃ too strongly, by 0.12 to 0.15 eV per atom, though it had UN's formation energy right.", "The ground state's moments on uranium are the spins alone, without the orbital moments that spin–orbit coupling brings. The real moments on uranium, and their order, may be quite different, or they may vanish.", "r²SCAN puts the filled 5f levels of uranium too high and the empty ones too low, so the real gap may be much wider than r²SCAN's.", "With spin–orbit coupling a gap in r²SCAN is usually too narrow, so it needn't be nearer the real one than the gap without.", "r²SCAN can choose the wrong magnetic order, or give one to a crystal that really has none."], "caution": "Some of these results are doubtful; see the notes after them.", "structure": {"origin_choice": 2, "cell": {"a": 4.39, "c": 11.083}, "sites": [["Li", "4a", 0, 0.75, 0.125], ["U", "4b", 0, 0.25, 0.375], ["N", "8e", 0, 0.25, 0.167]], "relaxed_in": "r²SCAN", "starting_structure": "a measured one from the Crystallography Open Database"}, "values": {"conductivity_W_per_m_K": 11, "conductivity_by_axis_W_per_m_K": {"a": 9.7, "b": 9.7, "c": 12}, "isotopically_pure_conductivity_W_per_m_K": 11, "conductivity_in_100_nm_grains_W_per_m_K": 5.4, "conductivity_by_axis_within_one_100_nm_grain_W_per_m_K": {"a": 5.5, "b": 5.5, "c": 5.2}, "frequency_below_which_heat_is_carried_in_100_nm_grains_cm-1": {"50%": 79, "90%": 328}, "percent_of_heat_by_the_lowest_three_branches_in_100_nm_grains": 74, "lattice_thermal_diffusivity_mm2_per_s": 4.2, "isochoric_heat_capacity_MJ_per_m3_K": 2.52, "heat_carriers": {"median_free_path_nm": 100, "median_speed_km_per_s": 2.7, "median_lifetime_ps": 28, "percent_of_heat_capacity_that_carries_half_the_heat": 0.49}, "frequency_below_which_heat_is_carried_cm-1": {"50%": 49, "90%": 145}, "percent_of_heat_by_frequency_cm-1": {"0 to 50": 52, "50 to 100": 31, "100 to 150": 8, "150 to 200": 2, "200 to 250": 1, "250 to 300": 1, "300 to 350": 1, "over 350": 4}, "percent_of_heat_by_branch": {"1": 31, "2": 32, "3": 24, "4": 2, "5": 3, "6": 1, "7 to 24": 7}, "modes_that_carry_the_most_heat": [{"branch": 1, "at": "q = (0, 0, 1/5)", "equivalent_wavevectors": 2, "frequency_cm-1": 17, "speed_km_per_s": 2.7, "lifetime_ps": 700, "percent_of_heat": 5.2}, {"branch": 2, "at": "q = (0, 0, 1/5)", "equivalent_wavevectors": 2, "frequency_cm-1": 17, "speed_km_per_s": 2.7, "lifetime_ps": 700, "percent_of_heat": 5.2}, {"branch": 1, "at": "q = (1/11, 0, 0)", "equivalent_wavevectors": 4, "frequency_cm-1": 18, "speed_km_per_s": 2.7, "lifetime_ps": 300, "percent_of_heat": 5.2}, {"branch": 2, "at": "q = (1/11, 0, 1/5)", "equivalent_wavevectors": 8, "frequency_cm-1": 29, "speed_km_per_s": 3.1, "lifetime_ps": 120, "percent_of_heat": 4.7}, {"branch": 3, "at": "q = (1/11, 0, 1/5)", "equivalent_wavevectors": 8, "frequency_cm-1": 49, "speed_km_per_s": 5.2, "lifetime_ps": 35, "percent_of_heat": 3.7}, {"branch": 3, "at": "q = (0, 0, 1/5)", "equivalent_wavevectors": 2, "frequency_cm-1": 33, "speed_km_per_s": 5.4, "lifetime_ps": 130, "percent_of_heat": 3.7}, {"branch": 2, "at": "q = (1/11, 0, 0)", "equivalent_wavevectors": 4, "frequency_cm-1": 24, "speed_km_per_s": 3.4, "lifetime_ps": 140, "percent_of_heat": 3.7}, {"branch": 3, "at": "q = (1/11, 0, 0)", "equivalent_wavevectors": 4, "frequency_cm-1": 37, "speed_km_per_s": 5.2, "lifetime_ps": 36, "percent_of_heat": 2.4}], "heat_capacity_weighted_anharmonic_linewidth_percent_of_frequency": 2.5, "cubic_forces_at_classical_thermal_displacements_percent_of_harmonic": 12, "four_phonon_percent_of_heat_carrying_phonons_scattering": 4, "tunnelling_percent_of_conductivity": 3}, "ground_state": {"method": "r²SCAN", "program": "dft", "energy_above_hull_meV_per_atom": 0, "magnetic_order": "antiferromagnetic"}, "notes_on_the_results": {"notes": ["Those differ slightly, which adds to the error of any difference between the runs, and can by itself fail a check.", "The conductivity would be 4% higher without four-phonon scattering, and unchanged in the relaxation-time approximation.", "Our own correction for the longest sound waves, which phono3py's mesh samples poorly, gives 16% of the conductivity.", "The grains' walls are taken to scatter every phonon. The conductivity in grains includes 0.29 W/(m K) of tunnelling, which was calculated again with the walls' scattering added to the modes' widths. The values by axis within one grain include tunnelling.", "By the fitted force constants, the lowest optical mode at Γ is 130 cm⁻¹, moving the atoms mostly perpendicular to c, with 96% of its kinetic energy on U; and the lowest mode of the waves that double the cell, at the zone-boundary point q = (0, 0, 1), is 61 cm⁻¹, moving the atoms mostly perpendicular to c, with 91% of its kinetic energy on U. A mode can be low because its atoms are heavy, so these shares needn't show which atom is held most loosely.", "A separate calculation of its harmonic spectrum, by frozen waves, found no imaginary mode at its own wavevectors."]}, "run_times": {"this_property": ["Drawing of randomly displaced supercells: 1 s on 4 vCPUs (Intel Xeon).", "r²SCAN single point, 77 runs (spin-polarised): from 10 s (32 atoms, 12 k-points) to 39 s (40 atoms, 36 k-points) on 16 vCPUs (AMD EPYC), summing to 23 min.", "r²SCAN single point, 14 runs (24 atoms, spin-polarised): from 28 s (16 k-points) to 48 s (18 k-points) on 4 vCPUs (AMD EPYC), summing to 7.7 min.", "r²SCAN single point, 2 runs (24 atoms, 18 k-points, spin-polarised): 1.9 min each on 4 vCPUs (AMD EPYC).", "r²SCAN single point (40 atoms, 12 k-points, spin-polarised): 1.9 min on 16 vCPUs (AMD EPYC).", "PBEsol+U single point, 5 runs (8 atoms, spin-polarised): from 6 s (75 k-points, light settings) to 27 s (400 k-points) on 4 vCPUs (AMD EPYC), summing to 60 s.", "PBEsol+U search for the lowest filling of the orbitals, 2 runs (8 atoms, 32 k-points, spin-polarised, light settings): 5 to 6 s each on 4 vCPUs (AMD EPYC).", "PBEsol+U relaxation (8 atoms, 100 k-points, spin-polarised, 6 steps): 45 s on 4 vCPUs (AMD EPYC).", "PBEsol+U single point with band energies, 2 runs (8 atoms, 400 k-points, spin-polarised): 22 s (bands at 21 k-points) and 28 s (bands at 61 k-points) on 4 vCPUs (AMD EPYC).", "PBEsol+U DFPT permittivity and Born charges with their ground state (8 atoms, 147 k-points, 256-point k-mesh for the field's response in a reduced basis, 640-point k-mesh for the sum of the electric susceptibility, spin-polarised): 4.5 min on 4 vCPUs (AMD EPYC).", "phono3py and FourPhonon, phonon Boltzmann transport with three-phonon scattering and randomly sampled four-phonon processes, after a fit of force constants to given forces (8 atoms, 1,210 three-phonon q-points): 3.5 min on 16 vCPUs (Intel Xeon).", "Together these used 8.8 vCPU-hours."]}}